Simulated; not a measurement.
{"formula": "NiWO4", "space_group": "P2/c", "property": "magnetic ground state among collinear orders", "method": {"name": "r²SCAN+U (U = 2.4 eV on Ni and 3 eV on W)", "program": "dft", "known_error": "On oxides and halides with a U in our tests, it told rightly whether a magnet has a net moment or is an antiferromagnet in 158 of 184, missed measured ordered moments by 0.3 μB on average, and gave an order to 10 of 11 that really have none."}, "notes": ["The moments are spins alone, and a site's is that within a sphere whose radius is about 0.4 of its atom's shortest bond.", "A label such as O1 counts that element's sites, in the structure's order.", "The values with spin–orbit coupling rest on a further run, with no atom moved and the spins started along c. All the others leave it out.", "In our tests on oxides of divalent Mn or Ni, the gap in r²SCAN with a U was mostly too narrow, by up to 1.8 eV."], "caution": "Some of these results are doubtful; see the notes after them.", "structure": {"cell": {"a": 4.611, "b": 5.674, "c": 4.918, "beta": 89.97}, "sites": [["Ni", "2e", 0, 0.1581, 0.25], ["W", "2f", 0.5, 0.6799, 0.25], ["O", "4g", 0.2421, 0.1227, 0.5967], ["O", "4g", 0.2809, 0.392, 0.068]], "relaxed_in": "r²SCAN+U (U = 2.4 eV on Ni and 3 eV on W)", "starting_structure": "a measured one from the Crystallography Open Database"}, "values": {"magnetic_order": "antiferromagnetic", "kind_of_order_is_decided_in_this_method": true, "net_moment_μB_per_formula_unit": 0.0, "site_moments_μB": {"Ni": [1.7, -1.7], "O1": [0.04, -0.04]}, "with_spin_orbit": {"sizes_of_spin_moments_μB": {"Ni": 1.7}}, "without_it_on_the_same_k_points": {"sizes_of_spin_moments_μB": {"Ni": 1.7}}, "list_of_orders": [{"order": "the ground state's order (spins opposed in none of the Ni–Ni pairs at 3.04 Å, none at 4.59 Å and all at 4.61 Å)", "energy_meV_per_magnetic_atom": -7.8}, {"order": "spins opposed in none of the Ni–Ni pairs at 3.04 Å, all at 4.59 Å and none at 4.61 Å", "energy_meV_per_magnetic_atom": -4.4}, {"order": "spins opposed in none of the Ni–Ni pairs at 3.04 Å, all at 4.59 Å and all at 4.61 Å", "energy_meV_per_magnetic_atom": -3.7}, {"order": "spins opposed in half of the Ni–Ni pairs at 3.04 Å, half at 4.59 Å and all at 4.61 Å", "energy_meV_per_magnetic_atom": -3.5}, {"order": "spins opposed in all of the Ni–Ni pairs at 3.04 Å, all at 4.59 Å and none at 4.61 Å", "energy_meV_per_magnetic_atom": -1.7}, {"order": "parallel spins", "energy_meV_per_magnetic_atom": 0}]}, "measured": ["The measured magnetic order is antiferromagnetic, doubling the 4.6 Å axis, by neutron diffraction, at low temperature (quoted by Prosnikov et al., arXiv:1705.11137, 2017).", "The measured ordered moment of its Ni atoms is 2.25 μB, by neutron diffraction, on a single crystal (Wilkinson and Sprague, Zeitschrift für Kristallographie, 1977).", "A real order can be non-collinear, or repeat over a longer distance than any of the few arrangements that are calculated.", "An ordered moment that is measured by neutrons includes the orbital part, and in an antiferromagnet is lowered by zero-point fluctuations of the spins, while a calculated one is the spin within a sphere."], "ground_state": {"method": "r²SCAN+U", "program": "dft", "energy_above_hull_meV_per_atom": 0}, "notes_on_the_results": {"notes": ["By their coarse meshes of k-points, the list's energies can be several meV off.", "Spins are parallel out to 4.59 Å, and opposed in all of the Ni–Ni pairs at 4.61 Å and in none at 4.92 Å. The spins form alternating (100) layers, 4.6 Å apart.", "This is the lowest state found from 13 collinear starts. The list's distances and energies, per Ni, are from rougher runs with fewer k-points, on the structure relaxed from parallel spins. With the full k-points, and relaxed only where that promised a gain, this state lies 7.7 meV per Ni below parallel spins. The list leaves out further states, from −2.9 up."]}}